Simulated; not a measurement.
{"subject": "Diffusion of one Al adatom at an A step (with a square microfacet) of Pd(111)", "series": ["Adatoms at an A step (with a square microfacet) of Pd(111), in which the adatom changes", "Al adatoms at an A step (with a square microfacet) of metals' close-packed faces, in which the substrate's metal changes"], "substrate": "The cell has Pd₈₀ and one adatom, in 10.96 × 11.30 Å at 90°, and is 24.4 Å high. It was cut from the fcc crystal (a = 3.875 Å in PBEsol), with close-packed rows along x, and its lowest 40 atoms are held. The slab is the vicinal (3 2 2) face, whose straight steps have no kinks and lie only four or five rows apart. The clean slab was relaxed in each semilocal method, also from one random shake, which found nothing lower by over 0.02 eV. No other reconstruction was tried, whatever the real face does.", "method": {"PBEsol": "Plane-wave PAW in the DFT code, with a cutoff of 420 eV (the middle of a smooth one), 3 × 3 k-points centred on Γ, Gaussian smearing of 0.15 eV extrapolated to zero, and a dipole correction. Sites and saddles were run without spin, unless a test of each found a lower magnetic state. Each site and saddle is converged to 0.03 eV/Å on DFT's own forces, and each saddle's DFT curvature along its path is negative or nearly zero, unless a doubt says otherwise. Forces had an SCF tolerance of 1e-6 eV an atom, which is looser than the default. Each energy had the default, and the program's search for lower electronic states. In a magnetic slab that search keeps the order of the slab's moments.", "r²SCAN+rVV10": "Converged in the same way at its own lattice constant (+0.4%), with a cutoff of 450 eV. Its points began at PBEsol's, and it had no search of its own for other sites or paths.", "RPBE": "Converged in the same way at its own lattice constant (+2.7%), with a cutoff of 420 eV. Its points began at PBEsol's, and it had no search of its own for other sites or paths.", "search": "The learned potential PET-MAD-S v1.6.0, corrected to this case's 31 PBEsol points, proposed the structures. From 19 unlike places it found 8 sites and traced 10 paths between sites, and 5 exchanges with one surface atom, of which DFT followed the lowest if it came within about 0.6 eV of the hops. Every energy here is DFT's, but which sites a saddle joins, and the stability of each point in other directions, rest on that corrected potential.", "left_out": "The energies have no zero-point or thermal part, and no spin–orbit coupling. The cell is neutral, and the surface has no defects but those named."}, "known_errors": ["Against 5 measured barriers along steps, r²SCAN+rVV10's median error is 35% (0.27 eV), and against 10 measured Ehrlich–Schwoebel barriers it is 0.15 eV (120% of their mean size), with 0.68 eV the worst. PBEsol's are 39% and 136%, and RPBE's 30% and 98%. Always guessing the median measured value would err by 18% and 0.05 eV (44%), so both miss our marks. It was noticed afterwards that one measured descent probably counts from a trap at the step's brink. Counted so, r²SCAN+rVV10's median error falls to 0.10 eV (85%), which still misses. Real steps have kinks, at which descent can be easier. On flat faces, mostly of metals, r²SCAN+rVV10's barriers have a median error of 26% against 87 measurements, which misses our mark of 20%.", "Against 26 measured adsorption energies of metal atoms, nearly all on metals, r²SCAN+rVV10's median error is 26% (0.53 eV; always guessing the measured median gives 15%), and it binds too strongly in 21. That misses our mark of 10%.", "A harder search from other starts, begun on another potential, was made for 7 random cases of this sort (1 slower one had not ended, and may do worse). It changed none of 27 barriers by over 0.03 eV, and 1 more had a value in only one of the searches. Rearranged structures are only met by chance, and it met one over 0.1 eV below the usual search's lowest in none of those cases.", "In 4 random cases at steps, one more layer with a finer k-mesh and more vacuum changed barriers by a mean of 0.02 eV (4% of their mean size) and at most 0.05 eV, and adsorption energies by a mean of 0.01 eV (1% or less of their mean size) and at most 0.01 eV. It changed one case's Ehrlich–Schwoebel barriers by more, from +0.09 to -0.06 eV by a hop, and from -0.07 to -0.16 by exchange. Wider terraces weren't tried. "], "meanings": "An adsorption energy is from the clean slab and the free atom, and is negative where the atom binds. The terrace's hop runs along the step, between the first and second rows behind the edge's own. A barrier for descending counts from the lowest site at the brink, or from the terrace's if the brink has none. An Ehrlich–Schwoebel barrier is the descent's saddle less that of the terrace's hop. In an exchange the adatom takes the place of an atom of the edge, and pushes it out to the step's foot. Exchange on the terrace and along the foot isn't covered, though on some (100) faces it is the terrace's easier move.", "doubts": ["Some of these results are doubtful; see the notes after them."], "energies_eV": {"barrier for hopping on the terrace": {"PBEsol": 0.163, "r²SCAN+rVV10": 0.167, "RPBE": 0.148}, "barrier for hopping along the step's foot": {"PBEsol": 0.608, "r²SCAN+rVV10": 0.592, "RPBE": 0.59}, "barrier for descending by a hop": {"PBEsol": 0.625, "r²SCAN+rVV10": 0.609, "RPBE": 0.551}, "Ehrlich–Schwoebel barrier, by a hop": {"PBEsol": 0.549, "r²SCAN+rVV10": 0.559, "RPBE": 0.477}, "barrier for descending by exchange": {"PBEsol": 0.127, "r²SCAN+rVV10": 0.067, "RPBE": 0.053}, "Ehrlich–Schwoebel barrier, by exchange": {"PBEsol": 0.051, "r²SCAN+rVV10": 0.018, "RPBE": -0.021}, "energy at the step's foot, from the terrace": {"PBEsol": -1.122, "r²SCAN+rVV10": -1.098, "RPBE": -1.009}, "adsorption energy at the step's foot": {"PBEsol": -6.148, "r²SCAN+rVV10": -6.017, "RPBE": -5.171}, "adsorption energy in the rearranged structure": {"PBEsol": -6.236}}, "agreement_between_methods": ["The barrier for hopping along the step's foot spans 0.018 eV among these 3 methods, or 3% of their mean size.", "They disagree on the sign of the Ehrlich–Schwoebel barrier, by exchange.", "The adsorption energy at the step's foot spans 0.977 eV among these 3 methods, or 17% of their mean size.", "Of descent by a hop and descent by exchange, descent by exchange is lower in PBEsol, r²SCAN+rVV10 and RPBE."], "rates_per_second": {"about": "At 25, 100, 250 and 400 °C, for crossing one copy of that saddle from the site that its barrier counts from, by transition-state theory with no tunnelling or recrossing. Every method takes PBEsol's prefactors, which treat the adatom alone, on a held slab, as a quantum harmonic oscillator. The prefactors haven't been checked against measurements, and an error of 0.1 eV in a barrier changes a rate 49-fold at 25 °C and 5.6-fold at 400 °C.", "hopping on the terrace": {"prefactor": "4.2e12, 4.2e12, 4.2e12, 4.2e12 (from vibrations of 5.6, 5.6 and 9.3 THz at the site, and 7.4 and 9.3 THz across the saddle)", "note": "The barrier is under 3 kT from 400 °C in PBEsol, r²SCAN+rVV10 and RPBE. The motion is then no longer by separate hops, and the rate is only a scale.", "PBEsol": "7.4e9, 2.6e10, 1.1e11, 2.5e11", "r²SCAN+rVV10": "6.3e9, 2.3e10, 1.0e11, 2.4e11", "RPBE": "1.3e10, 4.2e10, 1.6e11, 3.3e11", "fastest_over_slowest": "2.1, 1.8, 1.5, 1.4"}, "hopping along the step's foot": {"prefactor": "7.1e12, 7.0e12, 6.9e12, 6.9e12 (from vibrations of 6.9, 7.1 and 8.5 THz at the site, and 6.5 and 9.4 THz across the saddle)", "PBEsol": "3.8e2, 4.3e4, 9.6e6, 1.9e8", "r²SCAN+rVV10": "7.0e2, 7.1e4, 1.4e7, 2.6e8", "RPBE": "7.6e2, 7.6e4, 1.4e7, 2.6e8", "fastest_over_slowest": "2, 1.8, 1.5, 1.4"}, "descending by a hop": {"prefactor": "5.1e12, 5.1e12, 5.0e12, 5.0e12 (from vibrations of 5.4, 5.9 and 9.3 THz at the site, and 6.7 and 9.0 THz across the saddle)", "PBEsol": "1.4e2, 1.8e4, 4.8e6, 1.0e8", "r²SCAN+rVV10": "2.6e2, 3.0e4, 6.8e6, 1.4e8", "RPBE": "2.5e3, 1.8e5, 2.5e7, 3.7e8", "fastest_over_slowest": "18, 10, 5.2, 3.6"}, "descending by exchange": {"prefactor": "4.2e12, 4.2e12, 4.2e12, 4.2e12 (assumed to be that for hopping on the terrace, so these rates may be tenfold off or more)", "note": "The barrier is under 3 kT from 25 °C in r²SCAN+rVV10 and RPBE, and from 250 °C in PBEsol. The motion is then no longer by separate hops, and the rate is only a scale.", "PBEsol": "3.0e10, 8.1e10, 2.5e11, 4.7e11", "r²SCAN+rVV10": "3.1e11, 5.2e11, 9.5e11, 1.3e12", "RPBE": "5.4e11, 8.1e11, 1.3e12, 1.7e12", "fastest_over_slowest": "18, 10, 5.2, 3.6"}}, "sites_and_saddles_in_PBEsol": {"terrace site": {"nearest_neighbours_A": "3 Pd at 2.36", "distance_beyond_the_edge's_row_A": -3.06, "height_over_the_edge's_row_A": 1.82, "most_displaced_atom_of_the_slab": "Pd, by 0.08 Å", "adatom's_Bader_charge_e": 1.27, "adatom's_Hirshfeld_moment_muB": 0.0, "change_in_the_work_function_eV": -0.33, "atoms_around_the_adatom_A": "Al 0.00 0.00 0.00; Pd 0.00 1.28 -1.99; Pd -1.42 -1.12 -1.52; Pd 1.42 -1.12 -1.52; Pd 0.00 -3.40 -1.16; Pd 2.75 1.22 -1.98; Pd -2.75 1.22 -1.98; Pd 0.00 -0.80 -3.88"}, "saddle on the terrace": {"energy_over_the_terrace_site_eV": 0.163, "nearest_neighbours_A": "1 Pd at 2.30, 1 Pd at 2.31, 1 Pd at 2.73", "distance_beyond_the_edge's_row_A": -3.49, "height_over_the_edge's_row_A": 1.8, "most_displaced_atom_of_the_slab": "Pd, by 0.17 Å", "adatom's_Bader_charge_e": 1.21, "adatom's_Hirshfeld_moment_muB": 0.0, "change_in_the_work_function_eV": -0.31, "adatom's_rough_share_of_the_motion_along_the_path": 0.94, "atoms_around_the_adatom_A": "Al 0.00 0.00 0.00; Pd 0.69 -1.62 -1.48; Pd -0.81 0.91 -1.96; Pd 1.93 0.79 -1.76; Pd -2.06 -1.44 -1.35; Pd 0.61 3.13 -2.34; Pd 3.39 -1.51 -1.46; Pd -0.75 -3.83 -1.06; Pd -0.75 -1.21 -3.79; Pd -3.52 0.83 -1.90"}, "site at the brink": {"energy_over_the_terrace_site_eV": 0.087, "nearest_neighbours_A": "1 Pd at 2.34, 2 Pd at 2.37", "distance_beyond_the_edge's_row_A": -0.75, "height_over_the_edge's_row_A": 1.75, "most_displaced_atom_of_the_slab": "Pd, by 0.11 Å", "adatom's_Bader_charge_e": 1.25, "adatom's_Hirshfeld_moment_muB": 0.0, "change_in_the_work_function_eV": -0.31, "atoms_around_the_adatom_A": "Al 0.00 0.00 0.00; Pd 0.00 1.27 -1.97; Pd -1.43 -1.14 -1.51; Pd 1.44 -1.14 -1.51; Pd -2.74 1.22 -1.94; Pd 2.74 1.22 -1.94; Pd 0.00 -0.87 -3.81"}, "saddle of the descent by a hop": {"energy_over_the_terrace_site_eV": 0.712, "nearest_neighbours_A": "2 Pd at 2.31", "distance_beyond_the_edge's_row_A": 0.95, "height_over_the_edge's_row_A": 1.6, "most_displaced_atom_of_the_slab": "Pd, by 0.09 Å", "adatom's_Bader_charge_e": 1.1, "adatom's_Hirshfeld_moment_muB": 0.0, "change_in_the_work_function_eV": -0.38, "adatom's_rough_share_of_the_motion_along_the_path": 0.97, "atoms_around_the_adatom_A": "Al 0.00 0.00 0.00; Pd -1.44 0.59 -1.71; Pd 1.44 0.59 -1.71; Pd 0.00 2.89 -2.12; Pd -1.37 -1.51 -3.41; Pd 1.37 -1.51 -3.41; Pd 0.00 0.82 -4.00"}, "saddle of the descent by exchange": {"energy_over_the_terrace_site_eV": 0.214, "nearest_neighbours_A": "1 Pd at 2.28, 1 Pd at 2.29, 2 Pd at 2.53", "distance_beyond_the_edge's_row_A": -0.85, "height_over_the_edge's_row_A": 1.3, "most_displaced_atom_of_the_slab": "Pd, by 0.87 Å", "adatom's_Bader_charge_e": 1.46, "adatom's_Hirshfeld_moment_muB": 0.0, "change_in_the_work_function_eV": -0.22, "adatom's_rough_share_of_the_motion_along_the_path": 0.4, "atoms_around_the_adatom_A": "Al 0.00 0.00 0.00; Pd -0.96 -1.82 -0.97; Pd 0.93 1.38 -1.58; Pd 2.08 -1.04 -0.99; Pd -1.82 1.09 -1.39; Pd 0.78 -0.88 -3.28; Pd -3.46 -1.12 -1.06; Pd -1.91 -0.90 -3.33; Pd -0.52 3.52 -1.95; Pd 3.60 1.24 -1.51; Pd -0.54 1.46 -3.82"}, "site at the step's foot": {"energy_over_the_terrace_site_eV": -1.122, "nearest_neighbours_A": "2 Pd at 2.40, 2 Pd at 2.49, 1 Pd at 2.56", "distance_beyond_the_edge's_row_A": 2.14, "height_over_the_edge's_row_A": -0.26, "most_displaced_atom_of_the_slab": "Pd, by 0.16 Å", "adatom's_Bader_charge_e": 1.56, "adatom's_Hirshfeld_moment_muB": 0.0, "change_in_the_work_function_eV": -0.11, "atoms_around_the_adatom_A": "Al 0.00 0.00 0.00; Pd -1.46 0.01 -1.91; Pd 1.46 0.01 -1.91; Pd -1.39 2.07 -0.09; Pd 1.39 2.06 -0.09; Pd 0.00 -2.23 -1.27; Pd 0.00 2.35 -2.41; Pd -2.75 -2.31 -1.41; Pd 2.76 -2.31 -1.41"}, "saddle along the step's foot": {"energy_over_the_terrace_site_eV": -0.514, "nearest_neighbours_A": "1 Pd at 2.31, 1 Pd at 2.47, 1 Pd at 2.53, 1 Pd at 2.61", "distance_beyond_the_edge's_row_A": 2.8, "height_over_the_edge's_row_A": -0.29, "most_displaced_atom_of_the_slab": "Pd, by 0.29 Å", "adatom's_Bader_charge_e": 1.38, "adatom's_Hirshfeld_moment_muB": 0.0, "change_in_the_work_function_eV": -0.14, "adatom's_rough_share_of_the_motion_along_the_path": 0.93, "atoms_around_the_adatom_A": "Al 0.00 0.00 0.00; Pd 0.20 0.72 -2.19; Pd -1.20 -1.63 -1.42; Pd 0.18 2.52 -0.20; Pd 1.52 -1.59 -1.40; Pd -2.56 0.66 -1.91; Pd 2.94 0.67 -1.93; Pd -2.56 2.72 -0.25; Pd 2.92 2.74 -0.25; Pd 0.18 -3.96 -1.07; Pd -1.19 3.02 -2.53; Pd 0.18 -1.31 -3.91"}, "rearranged structure": {"energy_over_the_terrace_site_eV": -1.211, "nearest_neighbours_A": "1 Pd at 2.48, 2 Pd at 2.52, 1 Pd at 2.61, 1 Pd at 2.63, 1 Pd at 2.68, 1 Pd at 2.69, 1 Pd at 2.76", "distance_beyond_the_edge's_row_A": -0.05, "height_over_the_edge's_row_A": -0.13, "most_displaced_atom_of_the_slab": "Pd, by 2.42 Å, with its neighbours 1 Al at 2.48, 1 Pd at 2.57, 1 Pd at 2.64, 1 Pd at 2.69, 1 Pd at 2.87 Å", "adatom's_Bader_charge_e": 1.71, "adatom's_Hirshfeld_moment_muB": 0.0, "change_in_the_work_function_eV": -0.14, "atoms_around_the_adatom_A": "Al 0.00 0.00 0.00; Pd 1.19 -2.09 0.61; Pd 1.37 0.19 -2.10; Pd -1.37 0.19 -2.11; Pd -1.33 2.23 -0.22; Pd 1.36 2.24 -0.22; Pd -2.68 -0.06 0.18; Pd -0.06 -2.13 -1.63; Pd 2.75 -0.01 0.19; Pd 0.01 2.54 -2.58; Pd -2.77 -2.15 -1.52; Pd 2.79 -2.14 -1.55"}}, "clean_surface": {"work_function_eV": {"PBEsol": 5.22, "r²SCAN+rVV10": 5.1, "RPBE": 4.89}, "largest_Hirshfeld_moment_of_an_atom_muB": {"PBEsol": 0.0, "r²SCAN+rVV10": 0.48, "RPBE": 0.37}}, "free_atom": {"moment_muB": {"PBEsol": 1.0, "r²SCAN+rVV10": 1.0, "RPBE": 1.0}}, "notes_on_the_results": {"doubts": ["The search met a structure in which the atom has gone beneath the surface, or displaced or reacted with its atoms, and which is 0.09 eV lower in PBEsol. So any barriers are those of a metastable adatom. In PBEsol that structure is the exchange's end.", "The clean slab is magnetic in r²SCAN+rVV10 (up to 0.48 μB on an atom) and RPBE (up to 0.37 μB on an atom), but not in PBEsol. That magnetism may be an error of the functional, which its values then carry."]}, "run_times": ["r²SCAN+rVV10 relaxation of a bulk metal in the DFT code (1 atoms): 9 s on 8 vCPUs (AMD EPYC).", "r²SCAN+rVV10 relaxation of a clean slab (80 atoms): 2,208 s on 16 vCPUs (AMD EPYC).", "PBEsol relaxation of a bulk metal in the DFT code (1 atoms): 7 s on 8 vCPUs (AMD EPYC).", "PBEsol relaxation of a clean slab, 2 runs (80 atoms): 190 to 697 s each on 16 vCPUs (Intel Xeon).", "search for sites and paths on the learned potential PET-MAD-S v1.6.0 (81 atoms): 324 s on 8 vCPUs (Intel Xeon).", "PBEsol single points that steer the search in the DFT code, 5 runs (81 atoms): 10 to 16 s each on one H100.", "search for sites and paths on the learned potential PET-MAD-S v1.6.0, corrected to the DFT points so far, 4 runs (81 atoms): 406 to 632 s each on 8 vCPUs (AMD EPYC, Intel Xeon).", "PBEsol points that settle a minimum, and its search for lower states, in the DFT code, 5 runs (81 atoms): 35 to 41 s each on one H100.", "PBEsol points that settle a saddle, and its search for lower states, in the DFT code, 4 runs (81 atoms): 38 to 58 s each on one H100.", "PBEsol single point of a clean slab, with the search for lower states, in the DFT code (80 atoms): 1,566 s on 16 vCPUs (Intel Xeon).", "PBEsol states of a free atom in the DFT code (1 atoms): 65 s on 8 vCPUs (AMD EPYC).", "PBEsol single points for the adatom's vibrations in the DFT code, 6 runs (81 atoms): 19 to 29 s each on one H100.", "r²SCAN+rVV10 single point of a clean slab, with the search for lower states, in the DFT code (80 atoms): 817 s on 16 vCPUs (Intel Xeon 6975P-C).", "r²SCAN+rVV10 states of a free atom in the DFT code (1 atoms): 222 s on 8 vCPUs (AMD EPYC).", "r²SCAN+rVV10 points that settle a minimum, and its search for lower states, in the DFT code, 3 runs (81 atoms): 38 to 48 s each on one H100.", "r²SCAN+rVV10 points that settle a saddle, and its search for lower states, in the DFT code, 4 runs (81 atoms): 40 to 92 s each on one H100.", "RPBE relaxation of a bulk metal in the DFT code (1 atoms): 12 s on 8 vCPUs (AMD EPYC).", "RPBE relaxation of a clean slab, 2 runs (80 atoms): 157 to 721 s each on 16 vCPUs (AMD EPYC 9755).", "RPBE single point of a clean slab, with the search for lower states, in the DFT code (80 atoms): 716 s on 16 vCPUs (AMD EPYC 9755).", "RPBE states of a free atom in the DFT code (1 atoms): 41 s on 8 vCPUs (AMD EPYC).", "RPBE points that settle a minimum, and its search for lower states, in the DFT code, 3 runs (81 atoms): 35 to 36 s each on one H100.", "RPBE points that settle a saddle, and its search for lower states, in the DFT code, 4 runs (81 atoms): 40 to 72 s each on one H100."]}